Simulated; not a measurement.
{"formula": "Ag5SbSe4", "space_group": "Cmc2_1", "property": "orbital make-up of the electronic states", "method": {"name": "r²SCAN, with Löwdin's projections of the states", "program": "our DFT code", "known_error": "In our tests on 61 crystals, our DFT code and VASP agreed within 0.05 eV on a centre and 1 point on a share nine times in ten, but another choice of orbitals often changes a share by 10 to 60% of itself, and typically moves a centre by 0.1 eV, or by 0.3 for an early metal's d and 0.7 for a metal's p."}, "notes": ["Our DFT code projects the states on free atoms' orbitals, made orthogonal by Löwdin's method, and our own script averages over energy, so counts and shares are approximate.", "A shell's centre is the mean energy of the middle 80% of its filled states, over all its element's atoms, and its marks are the means around their 10% and 90% points. Its count includes its share of the bonds, so a formally empty shell has one too.", "Energies are from the valence-band top, and states are counted down to −12 eV, or −17 for Sb 5s, Sb 5p and Se 4p. A shell may have gaps between its marks, so its centre is a mean and needn't be a level. Weight in a distant band can pull a mark far out, and the centre too.", "The shares of the highest filled and the lowest empty state are means over any states that are degenerate with them. Those within 0.3 eV can differ, since a flatter band nearby can outweigh that state.", "These states are calculated without spin–orbit coupling, which would split Sb 5p and Se 4p.", "The remaining notes are on the crystal's structure and ground state.", "r²SCAN puts Cu's and Ag's filled d levels too high, so such a compound's gap is typically 0.6 to 1.1 eV too narrow, and can close."], "caution": "Some of these results are doubtful; see the notes after them.", "values": {"filled_shells": {"Ag 4d": {"electrons_per_atom": 9.9, "centre_eV": -3.87, "lower_mark_eV": -5.0, "upper_mark_eV": -2.5}, "Sb 5s": {"electrons_per_atom": 1.8, "centre_eV": -9.16, "lower_mark_eV": -14.2, "upper_mark_eV": -3.0}, "Sb 5p": {"electrons_per_atom": 2.6, "centre_eV": null, "lower_mark_eV": null, "upper_mark_eV": -1.6}, "Se 4p": {"electrons_per_atom": 4.7, "centre_eV": -3.18, "lower_mark_eV": -5.5, "upper_mark_eV": -0.8}}, "shares_within_0.3_eV_of_the_valence_band_top_percent": {"Se 4p": 66, "Ag 4d": 29, "Sb 5p": 1, "the rest": 4}, "shares_within_0.3_eV_of_the_conduction_band_bottom_percent": {"Se 4p": 25, "Ag 4d": 9, "Sb 5p": 4, "Sb 5s": 2, "the rest": 60}, "shares_of_the_highest_filled_state_percent": {"Se 4p": 69, "Ag 4d": 26, "Sb 5p": 3, "the rest": 2}, "shares_of_the_lowest_empty_state_percent": {"Se 4p": 17, "Ag 4d": 9, "Sb 5p": 3, "Sb 5s": 2, "the rest": 69}}, "structure": {"cell": {"a": 8.112, "b": 12.874, "c": 9.038}, "sites": [["Ag", "4a", 0, 0.1433, 0], ["Ag", "8b", 0.1787, 0.3853, 0.1706], ["Ag", "8b", 0.1856, 0.0508, 0.3686], ["Sb", "4a", 0, 0.3167, 0.5701], ["Se", "4a", 0, 0.0262, 0.6537], ["Se", "4a", 0, 0.4909, 0.9751], ["Se", "8b", 0.236, 0.2599, 0.3955]], "relaxed_in": "r²SCAN", "starting_structure": "a calculated one from the Open Quantum Materials Database"}, "ground_state": {"method": "r²SCAN", "program": "our DFT code", "energy_above_hull_meV_per_atom": 0, "magnetic_order": "none"}, "notes_on_the_results": {"notes": ["Part of Sb 5p lies far down, among the s bands, which pull its lower mark down to −10.6 eV, and can pull its centre too, which comes out at −4.08 eV, so neither is given as a value.", "The rest of the states lies in shells that aren't named, such as most elements' outer s, or in no orbital, as between the atoms. At the conduction-band bottom it is so large that the named shells are a poor description. Most metals' empty p shells aren't projected on, so their neighbours' counts and shares take in part of that weight."]}, "run_times": {"this_property": ["Our DFT code, r²SCAN single point with density of states (20 atoms, 100 k-points, 384-point k-mesh for the density of states): 2.3 min on 16 vCPUs (AMD EPYC)."]}}